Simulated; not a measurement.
{"formula": "La6SiN4", "space_group": "Cmcm", "property": "magnetic moments under pressure", "method": {"name": "r²SCAN, from cells of slightly less and more volume with the shape and atoms relaxed, at 0 K", "program": "dft", "known_error": "In our tests of r²SCAN on three strongly magnetic metals, the net moment's fall with pressure was within 12% of the measured one in two of them, but three times too small in YFe₂, and in 29 crystals whose d ln m/d ln V was 1 or more, another meta-GGA found no magnetic order in half, and typically differed by a factor of two in the rest."}, "notes": ["The remaining notes are on the crystal's structure and ground state.", "r²SCAN can give a metal moments that are too large, or that the real one lacks, and can choose the wrong order."], "caution": "Some of these results are doubtful; see the notes after them.", "values": {"log_moment_slope_with_log_volume": null, "hydrostatic_bulk_modulus_GPa": 86.7}, "structure": {"cell": {"a": 3.834, "b": 12.557, "c": 19.677}, "sites": [["La", "4a", 0, 0, 0], ["La", "4c", 0, 0.1486, 0.25], ["La", "8f", 0, 0.2781, 0.5782], ["La", "8f", 0, 0.4567, 0.1498], ["Si", "4c", 0, 0.8326, 0.25], ["N", "8f", 0, 0.0842, 0.1225], ["N", "8f", 0, 0.3599, 0.0396]], "relaxed_in": "r²SCAN", "starting_structure": "a calculated one from the Alexandria database"}, "ground_state": {"method": "r²SCAN", "program": "dft", "energy_above_hull_meV_per_atom": 17, "magnetic_order": "ferromagnetic", "kind_of_order_is_decided_in_this_method": false}, "notes_on_the_results": {"notes": ["With 2% less and more volume (steps of 0.02 in ln V), and the shape and atoms relaxed, in the same magnetic order, the pressure changes by +1.85 and −1.62 GPa, which is a bulk modulus of 86.7 GPa. Each 1% of volume changes a by 0.30%, b by 0.33% and c by 0.37%.", "The integral of the spin density's size, which is 0.06 μB per atom, changes by −7.96% when squeezed and by +15.52% when stretched. Those make no single slope, as where the spin state changes. The squeezed side alone gives a d ln m/d ln V of 3.98 and the stretched side 7.76, and neither counts as a result.", "The remaining notes are on the crystal's structure and ground state.", "The magnetic order is undecided, since a rougher run with opposed spins, which are slight within the atomic spheres, ended near or below parallel spins and wasn't followed up."]}, "run_times": {"this_property": ["r²SCAN relaxation in a fixed cell, 6 runs (22 atoms, 216 k-points, spin-polarised): from 1.8 min (3 steps) to 4.7 min (4 steps) on 16 vCPUs, summing to 20 min."]}}